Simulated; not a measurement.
{"series": "Core levels after adsorption of SiMe3(NMe2) on amorphous Al₂O₃", "what_changes": "how the surface is ended", "about": "These values are gathered from the members' own records, and the series may have further members that aren't given here. A pair of members is compared in the methods that have both. The methods disagree on it if two put it in opposite orders, each by more than any stated margin, and it's otherwise too close to tell if one is within that margin. Signs are counted likewise. A percentage is null where the mean size is within the margin. Agreement between methods doesn't show that they're right.", "quantities": [{"quantity": "Si 2p3/2 binding energy from the clean face's vacuum level, in eV", "methods_and_checks": ["Plane-wave PAW DFT in VASP 6.6.1, as the difference of total energies with and without a core hole, corrected on a surface for the hole's periodic images. Each functional takes the same structure, which r²SCAN+rVV10 in our DFT code relaxed, mostly from a learned potential's proposal. Each element's binding energies are tied to one measured line, so the functionals' agreement on their size shows little, and it's their changes between members that test them. The runs have a frozen core, and on our test molecules r²SCAN's 2p shifts of Al, Si, P and S were on average 6 to 7% larger than all-electron PySCF's, by up to 0.6 eV, and some metals' were off by as large a share or more. A small shift whose initial- and final-state parts nearly cancel can be off by a larger one. A member with unlike atoms of an element gives the sort that its note names. Unless the quantity names an element, that atom can be of another element from one member to the next, as the one that binds comes first. Outside metals each face has its own zero, its vacuum level, so a change of binding energy between faces includes that of their potentials, and spectra wouldn't show it as it stands. Members can differ in their site and coverage, and their own records have the known errors."], "members": [{"member": "bare amorphous Al₂O₃", "note": "2p3/2 of Si in SiMe3(NMe2), bonded to N and 3 C; its sort is unchecked against measurements", "r²SCAN": 106.92, "HSE06": 106.97, "PBEsol": 106.85}, {"member": "amorphous Al₂O₃ with 7.2 F per nm²", "note": "2p3/2 of Si in SiMe3(NMe2), bonded to N and 3 C; its sort is unchecked against measurements", "r²SCAN": 107.34, "HSE06": 107.4, "PBEsol": 107.27}, {"member": "amorphous Al₂O₃ with 7.2 OH per nm²", "note": "2p3/2 of Si in SiMe3(NMe2), bonded to N and 3 C; its sort is unchecked against measurements", "r²SCAN": 106.32, "HSE06": 106.37, "PBEsol": 106.25}], "agreement": {"margin": 0.1, "all methods": {"on_each_member's_sign": {"agree": 3, "disagree": 0}, "on_each_pair's_order": {"agree": 3, "disagree": 0}}, "HSE06 against r²SCAN": {"on_each_member's_sign": {"agree": 3, "disagree": 0}, "on_each_pair's_order": {"agree": 3, "disagree": 0}, "mean_difference": 0.0533, "mean_absolute_difference_as_percent_of_the_mean_size": 0.0, "mean_absolute_difference_in_changes_between_members_as_percent_of_their_mean_size": 1.0}, "PBEsol against r²SCAN": {"on_each_member's_sign": {"agree": 3, "disagree": 0}, "on_each_pair's_order": {"agree": 3, "disagree": 0}, "mean_difference": -0.07, "mean_absolute_difference_as_percent_of_the_mean_size": 0.1, "mean_absolute_difference_in_changes_between_members_as_percent_of_their_mean_size": 0.0}}}, {"quantity": "shift from free SiMe3(NMe2)'s Si bonded to N and 3 C, in eV", "methods_and_checks": ["Plane-wave PAW DFT in VASP 6.6.1, as the difference of total energies with and without a core hole, corrected on a surface for the hole's periodic images. Each functional takes the same structure, which r²SCAN+rVV10 in our DFT code relaxed, mostly from a learned potential's proposal. Each element's binding energies are tied to one measured line, so the functionals' agreement on their size shows little, and it's their changes between members that test them. The runs have a frozen core, and on our test molecules r²SCAN's 2p shifts of Al, Si, P and S were on average 6 to 7% larger than all-electron PySCF's, by up to 0.6 eV, and some metals' were off by as large a share or more. A small shift whose initial- and final-state parts nearly cancel can be off by a larger one. A member with unlike atoms of an element gives the sort that its note names. Unless the quantity names an element, that atom can be of another element from one member to the next, as the one that binds comes first. Outside metals each face has its own zero, its vacuum level, so a change of binding energy between faces includes that of their potentials, and spectra wouldn't show it as it stands. Members can differ in their site and coverage, and their own records have the known errors."], "members": [{"member": "bare amorphous Al₂O₃", "note": "2p3/2 of Si in SiMe3(NMe2), bonded to N and 3 C; counted from free SiMe3(NMe2)'s Si bonded to N and 3 C; its sort is unchecked against measurements", "r²SCAN": 1.06, "HSE06": 1.09, "PBEsol": 0.99}, {"member": "amorphous Al₂O₃ with 7.2 F per nm²", "note": "2p3/2 of Si in SiMe3(NMe2), bonded to N and 3 C; counted from free SiMe3(NMe2)'s Si bonded to N and 3 C; its sort is unchecked against measurements", "r²SCAN": 1.49, "HSE06": 1.52, "PBEsol": 1.41}, {"member": "amorphous Al₂O₃ with 7.2 OH per nm²", "note": "2p3/2 of Si in SiMe3(NMe2), bonded to N and 3 C; counted from free SiMe3(NMe2)'s Si bonded to N and 3 C; its sort is unchecked against measurements", "r²SCAN": 0.46, "HSE06": 0.5, "PBEsol": 0.39}], "agreement": {"margin": 0.1, "all methods": {"on_each_member's_sign": {"agree": 3, "disagree": 0}, "on_each_pair's_order": {"agree": 3, "disagree": 0}}, "HSE06 against r²SCAN": {"on_each_member's_sign": {"agree": 3, "disagree": 0}, "on_each_pair's_order": {"agree": 3, "disagree": 0}, "mean_difference": 0.0333, "mean_absolute_difference_as_percent_of_the_mean_size": 3.3, "mean_absolute_difference_in_changes_between_members_as_percent_of_their_mean_size": 1.0}, "PBEsol against r²SCAN": {"on_each_member's_sign": {"agree": 3, "disagree": 0}, "on_each_pair's_order": {"agree": 3, "disagree": 0}, "mean_difference": -0.0733, "mean_absolute_difference_as_percent_of_the_mean_size": 7.3, "mean_absolute_difference_in_changes_between_members_as_percent_of_their_mean_size": 1.0}}}, {"quantity": "N 1s binding energy from the clean face's vacuum level, in eV", "methods_and_checks": ["Plane-wave PAW DFT in VASP 6.6.1, as the difference of total energies with and without a core hole, corrected on a surface for the hole's periodic images. Each functional takes the same structure, which r²SCAN+rVV10 in our DFT code relaxed, mostly from a learned potential's proposal. Each element's binding energies are tied to one measured line, so the functionals' agreement on their size shows little, and it's their changes between members that test them. The runs have a frozen core, and on our test molecules r²SCAN's 2p shifts of Al, Si, P and S were on average 6 to 7% larger than all-electron PySCF's, by up to 0.6 eV, and some metals' were off by as large a share or more. A small shift whose initial- and final-state parts nearly cancel can be off by a larger one. A member with unlike atoms of an element gives the sort that its note names. Unless the quantity names an element, that atom can be of another element from one member to the next, as the one that binds comes first. Outside metals each face has its own zero, its vacuum level, so a change of binding energy between faces includes that of their potentials, and spectra wouldn't show it as it stands. Members can differ in their site and coverage, and their own records have the known errors."], "members": [{"member": "bare amorphous Al₂O₃", "note": "1s of N in SiMe3(NMe2), bonded to 2 C and Si, and to Al of the surface; its sort is unchecked against measurements", "r²SCAN": 405.51, "HSE06": 405.62, "PBEsol": 405.59}, {"member": "amorphous Al₂O₃ with 7.2 F per nm²", "note": "1s of N in SiMe3(NMe2), bonded to 2 C and Si, and to Al of the surface; its sort is unchecked against measurements", "r²SCAN": 406.12, "HSE06": 406.25, "PBEsol": 406.2}, {"member": "amorphous Al₂O₃ with 7.2 OH per nm²", "note": "1s of N in SiMe3(NMe2), bonded to 2 C and Si, and to Al of the surface; its sort is unchecked against measurements", "r²SCAN": 404.9, "HSE06": 405.0, "PBEsol": 404.97}], "agreement": {"margin": 0.1, "all methods": {"on_each_member's_sign": {"agree": 3, "disagree": 0}, "on_each_pair's_order": {"agree": 3, "disagree": 0}}, "HSE06 against r²SCAN": {"on_each_member's_sign": {"agree": 3, "disagree": 0}, "on_each_pair's_order": {"agree": 3, "disagree": 0}, "mean_difference": 0.113, "mean_absolute_difference_as_percent_of_the_mean_size": 0.0, "mean_absolute_difference_in_changes_between_members_as_percent_of_their_mean_size": 2.5}, "PBEsol against r²SCAN": {"on_each_member's_sign": {"agree": 3, "disagree": 0}, "on_each_pair's_order": {"agree": 3, "disagree": 0}, "mean_difference": 0.0767, "mean_absolute_difference_as_percent_of_the_mean_size": 0.0, "mean_absolute_difference_in_changes_between_members_as_percent_of_their_mean_size": 0.8}}}, {"quantity": "shift from free SiMe3(NMe2)'s N bonded to 2 C and Si, in eV", "methods_and_checks": ["Plane-wave PAW DFT in VASP 6.6.1, as the difference of total energies with and without a core hole, corrected on a surface for the hole's periodic images. Each functional takes the same structure, which r²SCAN+rVV10 in our DFT code relaxed, mostly from a learned potential's proposal. Each element's binding energies are tied to one measured line, so the functionals' agreement on their size shows little, and it's their changes between members that test them. The runs have a frozen core, and on our test molecules r²SCAN's 2p shifts of Al, Si, P and S were on average 6 to 7% larger than all-electron PySCF's, by up to 0.6 eV, and some metals' were off by as large a share or more. A small shift whose initial- and final-state parts nearly cancel can be off by a larger one. A member with unlike atoms of an element gives the sort that its note names. Unless the quantity names an element, that atom can be of another element from one member to the next, as the one that binds comes first. Outside metals each face has its own zero, its vacuum level, so a change of binding energy between faces includes that of their potentials, and spectra wouldn't show it as it stands. Members can differ in their site and coverage, and their own records have the known errors."], "members": [{"member": "bare amorphous Al₂O₃", "note": "1s of N in SiMe3(NMe2), bonded to 2 C and Si, and to Al of the surface; counted from free SiMe3(NMe2)'s N bonded to 2 C and Si; its sort is unchecked against measurements", "r²SCAN": 1.78, "HSE06": 1.85, "PBEsol": 1.71}, {"member": "amorphous Al₂O₃ with 7.2 F per nm²", "note": "1s of N in SiMe3(NMe2), bonded to 2 C and Si, and to Al of the surface; counted from free SiMe3(NMe2)'s N bonded to 2 C and Si; its sort is unchecked against measurements", "r²SCAN": 2.39, "HSE06": 2.48, "PBEsol": 2.32}, {"member": "amorphous Al₂O₃ with 7.2 OH per nm²", "note": "1s of N in SiMe3(NMe2), bonded to 2 C and Si, and to Al of the surface; counted from free SiMe3(NMe2)'s N bonded to 2 C and Si; its sort is unchecked against measurements", "r²SCAN": 1.17, "HSE06": 1.23, "PBEsol": 1.08}], "agreement": {"margin": 0.1, "all methods": {"on_each_member's_sign": {"agree": 3, "disagree": 0}, "on_each_pair's_order": {"agree": 3, "disagree": 0}}, "HSE06 against r²SCAN": {"on_each_member's_sign": {"agree": 3, "disagree": 0}, "on_each_pair's_order": {"agree": 3, "disagree": 0}, "mean_difference": 0.0733, "mean_absolute_difference_as_percent_of_the_mean_size": 4.1, "mean_absolute_difference_in_changes_between_members_as_percent_of_their_mean_size": 2.5}, "PBEsol against r²SCAN": {"on_each_member's_sign": {"agree": 3, "disagree": 0}, "on_each_pair's_order": {"agree": 3, "disagree": 0}, "mean_difference": -0.0767, "mean_absolute_difference_as_percent_of_the_mean_size": 4.3, "mean_absolute_difference_in_changes_between_members_as_percent_of_their_mean_size": 1.6}}}, {"quantity": "C 1s binding energy from the clean face's vacuum level, in eV", "methods_and_checks": ["Plane-wave PAW DFT in VASP 6.6.1, as the difference of total energies with and without a core hole, corrected on a surface for the hole's periodic images. Each functional takes the same structure, which r²SCAN+rVV10 in our DFT code relaxed, mostly from a learned potential's proposal. Each element's binding energies are tied to one measured line, so the functionals' agreement on their size shows little, and it's their changes between members that test them. The runs have a frozen core, and on our test molecules r²SCAN's 2p shifts of Al, Si, P and S were on average 6 to 7% larger than all-electron PySCF's, by up to 0.6 eV, and some metals' were off by as large a share or more. A small shift whose initial- and final-state parts nearly cancel can be off by a larger one. A member with unlike atoms of an element gives the sort that its note names. Unless the quantity names an element, that atom can be of another element from one member to the next, as the one that binds comes first. Outside metals each face has its own zero, its vacuum level, so a change of binding energy between faces includes that of their potentials, and spectra wouldn't show it as it stands. Members can differ in their site and coverage, and their own records have the known errors."], "members": [{"member": "bare amorphous Al₂O₃", "note": "1s of C in SiMe3(NMe2), bonded to 3 H and N; its sort is unchecked against measurements", "r²SCAN": 291.77, "HSE06": 291.82, "PBEsol": 291.68}, {"member": "amorphous Al₂O₃ with 7.2 F per nm²", "note": "1s of C in SiMe3(NMe2), bonded to 3 H and Si; its sort is unchecked against measurements", "r²SCAN": 290.67, "HSE06": 290.72, "PBEsol": 290.65}, {"member": "amorphous Al₂O₃ with 7.2 OH per nm²", "note": "1s of C in SiMe3(NMe2), bonded to 3 H and N; its sort is unchecked against measurements", "r²SCAN": 291.2, "HSE06": 291.26, "PBEsol": 291.1}]}, {"quantity": "shift from free SiMe3(NMe2)'s C bonded to 3 H and N, in eV", "methods_and_checks": ["Plane-wave PAW DFT in VASP 6.6.1, as the difference of total energies with and without a core hole, corrected on a surface for the hole's periodic images. Each functional takes the same structure, which r²SCAN+rVV10 in our DFT code relaxed, mostly from a learned potential's proposal. Each element's binding energies are tied to one measured line, so the functionals' agreement on their size shows little, and it's their changes between members that test them. The runs have a frozen core, and on our test molecules r²SCAN's 2p shifts of Al, Si, P and S were on average 6 to 7% larger than all-electron PySCF's, by up to 0.6 eV, and some metals' were off by as large a share or more. A small shift whose initial- and final-state parts nearly cancel can be off by a larger one. A member with unlike atoms of an element gives the sort that its note names. Unless the quantity names an element, that atom can be of another element from one member to the next, as the one that binds comes first. Outside metals each face has its own zero, its vacuum level, so a change of binding energy between faces includes that of their potentials, and spectra wouldn't show it as it stands. Members can differ in their site and coverage, and their own records have the known errors."], "members": [{"member": "bare amorphous Al₂O₃", "note": "1s of C in SiMe3(NMe2), bonded to 3 H and N; counted from free SiMe3(NMe2)'s C bonded to 3 H and N; its sort is unchecked against measurements", "r²SCAN": 0.61, "HSE06": 0.65, "PBEsol": 0.54}, {"member": "amorphous Al₂O₃ with 7.2 F per nm²", "note": "1s of C in SiMe3(NMe2), bonded to 3 H and N; counted from free SiMe3(NMe2)'s C bonded to 3 H and N; its sort is unchecked against measurements", "r²SCAN": 0.92, "HSE06": 0.96, "PBEsol": 0.86}, {"member": "amorphous Al₂O₃ with 7.2 OH per nm²", "note": "1s of C in SiMe3(NMe2), bonded to 3 H and N; counted from free SiMe3(NMe2)'s C bonded to 3 H and N; its sort is unchecked against measurements", "r²SCAN": 0.04, "HSE06": 0.08, "PBEsol": -0.04}], "agreement": {"margin": 0.1, "all methods": {"on_each_member's_sign": {"agree": 2, "disagree": 0, "too_close_to_tell": 1}, "on_each_pair's_order": {"agree": 3, "disagree": 0}}, "HSE06 against r²SCAN": {"on_each_member's_sign": {"agree": 2, "disagree": 0, "too_close_to_tell": 1}, "on_each_pair's_order": {"agree": 3, "disagree": 0}, "mean_difference": 0.04, "mean_absolute_difference_as_percent_of_the_mean_size": 7.6, "mean_absolute_difference_in_changes_between_members_as_percent_of_their_mean_size": 0.0}, "PBEsol against r²SCAN": {"on_each_member's_sign": {"agree": 2, "disagree": 0, "too_close_to_tell": 1}, "on_each_pair's_order": {"agree": 3, "disagree": 0}, "mean_difference": -0.07, "mean_absolute_difference_as_percent_of_the_mean_size": 13.4, "mean_absolute_difference_in_changes_between_members_as_percent_of_their_mean_size": 2.3}}}, {"quantity": "shift from free SiMe3(NMe2)'s C bonded to 3 H and Si, in eV", "methods_and_checks": ["Plane-wave PAW DFT in VASP 6.6.1, as the difference of total energies with and without a core hole, corrected on a surface for the hole's periodic images. Each functional takes the same structure, which r²SCAN+rVV10 in our DFT code relaxed, mostly from a learned potential's proposal. Each element's binding energies are tied to one measured line, so the functionals' agreement on their size shows little, and it's their changes between members that test them. The runs have a frozen core, and on our test molecules r²SCAN's 2p shifts of Al, Si, P and S were on average 6 to 7% larger than all-electron PySCF's, by up to 0.6 eV, and some metals' were off by as large a share or more. A small shift whose initial- and final-state parts nearly cancel can be off by a larger one. A member with unlike atoms of an element gives the sort that its note names. Unless the quantity names an element, that atom can be of another element from one member to the next, as the one that binds comes first. Outside metals each face has its own zero, its vacuum level, so a change of binding energy between faces includes that of their potentials, and spectra wouldn't show it as it stands. Members can differ in their site and coverage, and their own records have the known errors."], "members": [{"member": "bare amorphous Al₂O₃", "note": "1s of C in SiMe3(NMe2), bonded to 3 H and Si; counted from free SiMe3(NMe2)'s C bonded to 3 H and Si; its sort is unchecked against measurements", "r²SCAN": 0.59, "HSE06": 0.61, "PBEsol": 0.52}, {"member": "amorphous Al₂O₃ with 7.2 F per nm²", "note": "1s of C in SiMe3(NMe2), bonded to 3 H and Si; counted from free SiMe3(NMe2)'s C bonded to 3 H and Si; its sort is unchecked against measurements", "r²SCAN": 0.99, "HSE06": 1.02, "PBEsol": 0.91}, {"member": "amorphous Al₂O₃ with 7.2 OH per nm²", "note": "1s of C in SiMe3(NMe2), bonded to 3 H and Si; counted from free SiMe3(NMe2)'s C bonded to 3 H and Si; its sort is unchecked against measurements", "r²SCAN": 0.03, "HSE06": 0.06, "PBEsol": -0.05}], "agreement": {"margin": 0.1, "all methods": {"on_each_member's_sign": {"agree": 2, "disagree": 0, "too_close_to_tell": 1}, "on_each_pair's_order": {"agree": 3, "disagree": 0}}, "HSE06 against r²SCAN": {"on_each_member's_sign": {"agree": 2, "disagree": 0, "too_close_to_tell": 1}, "on_each_pair's_order": {"agree": 3, "disagree": 0}, "mean_difference": 0.0267, "mean_absolute_difference_as_percent_of_the_mean_size": 5.0, "mean_absolute_difference_in_changes_between_members_as_percent_of_their_mean_size": 1.0}, "PBEsol against r²SCAN": {"on_each_member's_sign": {"agree": 2, "disagree": 0, "too_close_to_tell": 1}, "on_each_pair's_order": {"agree": 3, "disagree": 0}, "mean_difference": -0.0767, "mean_absolute_difference_as_percent_of_the_mean_size": 14.3, "mean_absolute_difference_in_changes_between_members_as_percent_of_their_mean_size": 1.0}}}, {"quantity": "shift from the substrate's own line, of a surface atom that the species has changed, in eV", "methods_and_checks": ["Plane-wave PAW DFT in VASP 6.6.1, as the difference of total energies with and without a core hole, corrected on a surface for the hole's periodic images. Each functional takes the same structure, which r²SCAN+rVV10 in our DFT code relaxed, mostly from a learned potential's proposal. Each element's binding energies are tied to one measured line, so the functionals' agreement on their size shows little, and it's their changes between members that test them. The runs have a frozen core, and on our test molecules r²SCAN's 2p shifts of Al, Si, P and S were on average 6 to 7% larger than all-electron PySCF's, by up to 0.6 eV, and some metals' were off by as large a share or more. A small shift whose initial- and final-state parts nearly cancel can be off by a larger one. A member with unlike atoms of an element gives the sort that its note names. Unless the quantity names an element, that atom can be of another element from one member to the next, as the one that binds comes first. Outside metals each face has its own zero, its vacuum level, so a change of binding energy between faces includes that of their potentials, and spectra wouldn't show it as it stands. Members can differ in their site and coverage, and their own records have the known errors."], "members": [{"member": "bare amorphous Al₂O₃", "note": "2p3/2 of surface Al bonded to 3 O, and to N of the species; its sort is unchecked against measurements", "r²SCAN": -1.0, "HSE06": -0.99, "PBEsol": -0.91}, {"member": "amorphous Al₂O₃ with 7.2 F per nm²", "note": "2p3/2 of surface Al bonded to F and 3 O, and to N of the species; its sort is unchecked against measurements", "r²SCAN": 0.54, "HSE06": 0.53, "PBEsol": 0.47}, {"member": "amorphous Al₂O₃ with 7.2 OH per nm²", "note": "2p3/2 of surface Al bonded to 4 O, and to N of the species; its sort is unchecked against measurements", "r²SCAN": 0.71, "HSE06": 0.74, "PBEsol": 0.66}], "agreement": {"margin": 0.1, "all methods": {"on_each_member's_sign": {"agree": 3, "disagree": 0}, "on_each_pair's_order": {"agree": 3, "disagree": 0}}, "HSE06 against r²SCAN": {"on_each_member's_sign": {"agree": 3, "disagree": 0}, "on_each_pair's_order": {"agree": 3, "disagree": 0}, "mean_difference": 0.01, "mean_absolute_difference_as_percent_of_the_mean_size": 2.2, "mean_absolute_difference_in_changes_between_members_as_percent_of_their_mean_size": 2.3}, "PBEsol against r²SCAN": {"on_each_member's_sign": {"agree": 3, "disagree": 0}, "on_each_pair's_order": {"agree": 3, "disagree": 0}, "mean_difference": -0.01, "mean_absolute_difference_as_percent_of_the_mean_size": 9.3, "mean_absolute_difference_in_changes_between_members_as_percent_of_their_mean_size": 9.4}}}]}